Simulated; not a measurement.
{"material": "amorphous Hf₀.₈Si₀.₂O₂ on GaAs", "family": "amorphous insulators on silicon, germanium and other cubic channels", "design": {"channel": "GaAs", "host": "Hf", "guest": "Si", "share": 0.2, "nitrogen": 0}, "what": "one cell of amorphous Hf₀.₈Si₀.₂O₂", "formula": "Hf28O70Si7", "method": "Quenched from the melt with the learned potential PET-MAD, which also gave the vibrations, and relaxed with its cell in r²SCAN (our DFT code). The gap with vibrations is from one snapshot, so its difference from the gap at rest is noisy. A gap is at Γ. It passes over one filled level for every 20 anions, and up to as many empty ones that are spread over fewer than ten atoms. The optical permittivity is from r²SCAN in VASP.", "check_against_measurements": {"summary": "This method failed its check, against internal photoemission from one group on 12 channels and photoemission from seven groups on silicon. Between channels, a change in the insulator's conduction edge over the channel's valence edge was 0.68 eV off (root mean square), where 0.5 was allowed and predicting no change gives 0.70. A change of insulator was 0.69 eV off for electrons, against 0.64, and 0.87 for holes, against 0.92. Without silica, both were about twice as far off as predicting no change. Against internal photoemission, the conduction edges of insulators other than silica lay 0.5 eV too low on silicon, on average, and 0.5 eV too high on germanium. Barriers for holes were 0.7 eV too high on average, and Al₂O₃'s and HfO₂'s on silicon 0.9 to 2.3 eV too high. Nine of the alloy channels weren't compared, SiGe among them. The channel's gap, which the barrier for electrons subtracts, is unchecked, as are the density, the permittivity and the bonds.", "properties": {}}, "caveats": ["By our own rule, a cell is partly crystallised if its cations' strongest Bragg peak is over half a perfect crystal's. Glassy ones have 0.15 to 0.4 of it, and some lie between.", "The hybrid's gaps of these glasses can miss those of real films by about 2 eV either way. Silica's is 9.9 eV against a measured 8.9 (Afanas'ev and Stesmans, 2000)."], "quench_ps": 13.8, "partly_crystallised": false, "density_g_cm3": 7.239, "optical_permittivity_zz": 3.433, "gap_ev": {"r2scan": 4.661, "hse06": 5.772, "dielectric_dependent_pbe0": 6.93, "dielectric_dependent_pbe0_with_vibrations": 6.595}, "cations": {"Hf": {"anions_around": 6.286, "median_bond_angstrom": 2.106}, "Si": {"anions_around": 4.143, "median_bond_angstrom": 1.634}}, "largest_force_left_ev_angstrom": 0.047, "structure_from_learned_potential": {"lattice_angstrom": [[11.418, 0.0, 0.0], [0.0, 11.418, 0.0], [0.0, 0.0, 11.418]], "sites_fractional": [["O", 0.9165, 0.7112, 0.8195], ["O", 0.3108, 0.3792, 0.4665], ["O", 0.5703, 0.293, 0.4035], ["O", 0.6112, 0.8054, 0.1878], ["O", 0.2864, 0.5346, 0.6762], ["O", 0.2425, 0.6988, 0.4706], ["Hf", 0.9458, 0.1569, 0.7975], ["Hf", 0.6617, 0.9519, 0.5053], ["Hf", 0.1147, 0.5223, 0.6076], ["Hf", 0.4181, 0.8573, 0.1577], ["Hf", 0.4639, 0.4288, 0.3958], ["Hf", 0.5925, 0.6744, 0.317], ["Hf", 0.1851, 0.8264, 0.588], ["O", 0.0565, 0.5197, 0.7801], ["O", 0.1006, 0.1213, 0.7209], ["O", 0.357, 0.6014, 0.8719], ["Hf", 0.0401, 0.1614, 0.0958], ["O", 0.1466, 0.3526, 0.6208], ["O", 0.0945, 0.0258, 0.2142], ["Hf", 0.2357, 0.1715, 0.8276], ["O", 0.9241, 0.618, 0.3617], ["O", 0.9688, 0.3387, 0.0672], ["Si", 0.824, 0.1781, 0.5153], ["Hf", 0.6976, 0.3423, 0.2792], ["O", 0.4761, 0.2235, 0.6868], ["O", 0.3035, 0.0993, 0.9708], ["O", 0.283, 0.7585, 0.7086], ["O", 0.439, 0.6911, 0.2297], ["O", 0.7954, 0.7419, 0.0691], ["O", 0.5953, 0.4897, 0.2787], ["Si", 0.3393, 0.9719, 0.9176], ["Hf", 0.7484, 0.1218, 0.1063], ["O", 0.3845, 0.0207, 0.2296], ["Hf", 0.6149, 0.5697, 0.6178], ["O", 0.0791, 0.427, 0.2497], ["O", 0.221, 0.8919, 0.9063], ["O", 0.9932, 0.574, 0.1099], ["O", 0.0737, 0.0367, 0.4489], ["Hf", 0.4213, 0.0507, 0.6155], ["O", 0.0309, 0.8346, 0.0353], ["O", 0.3914, 0.3198, 0.2678], ["O", 0.4416, 0.9089, 0.9899], ["O", 0.2871, 0.9581, 0.5291], ["Hf", 0.8126, 0.3452, 0.9625], ["O", 0.8613, 0.0059, 0.7839], ["O", 0.8668, 0.1648, 0.9758], ["O", 0.172, 0.2388, 0.1636], ["Hf", 0.9539, 0.9819, 0.3206], ["O", 0.2381, 0.6167, 0.2732], ["O", 0.2834, 0.1801, 0.627], ["Hf", 0.9516, 0.4211, 0.391], ["O", 0.2694, 0.1533, 0.3837], ["O", 0.2569, 0.8112, 0.1105], ["Si", 0.052, 0.4471, 0.1128], ["O", 0.3305, 0.8363, 0.3295], ["O", 0.1086, 0.5043, 0.4387], ["O", 0.3544, 0.0183, 0.7802], ["O", 0.0828, 0.1665, 0.9245], ["O", 0.8913, 0.1159, 0.2045], ["O", 0.1699, 0.4435, 0.0339], ["Hf", 0.8555, 0.6704, 0.5125], ["O", 0.5151, 0.0623, 0.4554], ["O", 0.674, 0.2629, 0.8761], ["O", 0.9227, 0.4977, 0.5732], ["O", 0.1413, 0.6715, 0.9456], ["O", 0.2794, 0.3428, 0.8187], ["Hf", 0.2242, 0.9842, 0.339], ["Hf", 0.2122, 0.315, 0.3117], ["Hf", 0.939, 0.6891, 0.9943], ["Si", 0.3635, 0.647, 0.7385], ["O", 0.5664, 0.9557, 0.6454], ["O", 0.0615, 0.276, 0.4087], ["Hf", 0.0961, 0.6668, 0.3589], ["Si", 0.7411, 0.8476, 0.143], ["O", 0.6104, 0.8156, 0.422], ["Hf", 0.2062, 0.5137, 0.8851], ["O", 0.8151, 0.0555, 0.439], ["Hf", 0.3397, 0.3514, 0.6412], ["O", 0.771, 0.6459, 0.6719], ["O", 0.9379, 0.1858, 0.5999], ["O", 0.447, 0.6154, 0.4206], ["Hf", 0.9031, 0.8557, 0.7182], ["O", 0.0605, 0.8939, 0.6837], ["O", 0.5023, 0.4328, 0.585], ["Hf", 0.1172, 0.1775, 0.5486], ["O", 0.078, 0.844, 0.3516], ["O", 0.7156, 0.1686, 0.6074], ["O", 0.8256, 0.8792, 0.2553], ["O", 0.8347, 0.518, 0.9296], ["O", 0.0366, 0.6992, 0.558], ["O", 0.7172, 0.9612, 0.0621], ["Si", 0.3372, 0.6903, 0.3467], ["O", 0.8147, 0.2917, 0.4291], ["O", 0.8194, 0.8445, 0.5583], ["O", 0.7168, 0.3045, 0.1057], ["Hf", 0.467, 0.1571, 0.3123], ["Hf", 0.8728, 0.5212, 0.7584], ["Hf", 0.6367, 0.2807, 0.7139], ["O", 0.8917, 0.3299, 0.7978], ["O", 0.6928, 0.6014, 0.4615], ["O", 0.7009, 0.4449, 0.7104], ["O", 0.8388, 0.4329, 0.2641], ["O", 0.4949, 0.6639, 0.6933], ["O", 0.6238, 0.1519, 0.2324], ["Si", 0.1663, 0.8022, 0.0021]]}, "structure_after_r2scan": {"lattice_angstrom": [[11.242, 0.347, -0.304], [0.347, 11.103, -0.088], [-0.304, -0.088, 11.624]], "sites_fractional": [["O", 0.9195, 0.7107, 0.8151], ["O", 0.3201, 0.3798, 0.4742], ["O", 0.5775, 0.2855, 0.4058], ["O", 0.6111, 0.7968, 0.1966], ["O", 0.2961, 0.5206, 0.6777], ["O", 0.2245, 0.6855, 0.4564], ["Hf", 0.9522, 0.1593, 0.8136], ["Hf", 0.6744, 0.9577, 0.5116], ["Hf", 0.1215, 0.5534, 0.6045], ["Hf", 0.4126, 0.8438, 0.1571], ["Hf", 0.4675, 0.4281, 0.405], ["Hf", 0.5995, 0.6613, 0.3221], ["Hf", 0.1543, 0.8433, 0.543], ["O", 0.0686, 0.5194, 0.7702], ["O", 0.105, 0.1444, 0.7361], ["O", 0.3431, 0.6175, 0.8665], ["Hf", 0.0388, 0.1668, 0.1045], ["O", 0.1517, 0.3578, 0.6134], ["O", 0.0967, 0.021, 0.2222], ["Hf", 0.2466, 0.1652, 0.8415], ["O", 0.9127, 0.6182, 0.3681], ["O", 0.9617, 0.3526, 0.0717], ["Si", 0.823, 0.1778, 0.5138], ["Hf", 0.6953, 0.3356, 0.2743], ["O", 0.4827, 0.2095, 0.682], ["O", 0.3246, 0.0786, 0.9765], ["O", 0.2358, 0.734, 0.6761], ["O", 0.438, 0.6835, 0.2409], ["O", 0.7856, 0.749, 0.0573], ["O", 0.5846, 0.4832, 0.2765], ["Si", 0.3508, 0.9477, 0.9144], ["Hf", 0.7428, 0.1271, 0.0951], ["O", 0.3937, 0.0106, 0.2325], ["Hf", 0.6086, 0.5819, 0.6189], ["O", 0.0706, 0.4441, 0.2525], ["O", 0.2235, 0.8823, 0.8963], ["O", 0.0072, 0.603, 0.1285], ["O", 0.0927, 0.026, 0.4522], ["Hf", 0.4252, 0.0326, 0.6192], ["O", 0.0209, 0.8553, 0.0115], ["O", 0.389, 0.326, 0.2752], ["O", 0.4461, 0.8672, 0.9916], ["O", 0.3023, 0.9415, 0.5236], ["Hf", 0.8035, 0.359, 0.9578], ["O", 0.8729, 0.0085, 0.7885], ["O", 0.8669, 0.1722, 0.9774], ["O", 0.1671, 0.244, 0.1818], ["Hf", 0.9538, 0.9803, 0.3178], ["O", 0.2588, 0.5735, 0.2829], ["O", 0.2826, 0.1653, 0.6328], ["Hf", 0.9388, 0.4246, 0.4044], ["O", 0.2904, 0.1606, 0.3841], ["O", 0.2462, 0.8104, 0.1063], ["Si", 0.0497, 0.4582, 0.1137], ["O", 0.3098, 0.8262, 0.3254], ["O", 0.1045, 0.5031, 0.4397], ["O", 0.3684, 0.9996, 0.7835], ["O", 0.0943, 0.1592, 0.9422], ["O", 0.8873, 0.1228, 0.2007], ["O", 0.161, 0.4453, 0.0316], ["Hf", 0.8348, 0.6893, 0.5084], ["O", 0.5178, 0.0537, 0.4545], ["O", 0.6698, 0.2819, 0.8595], ["O", 0.923, 0.5043, 0.5746], ["O", 0.1303, 0.6703, 0.9483], ["O", 0.2881, 0.3359, 0.8266], ["Hf", 0.2397, 0.9987, 0.3388], ["Hf", 0.2104, 0.3346, 0.327], ["Hf", 0.9337, 0.6982, 0.9878], ["Si", 0.3462, 0.6508, 0.7316], ["O", 0.5813, 0.9385, 0.6424], ["O", 0.0608, 0.2744, 0.4096], ["Hf", 0.0845, 0.6382, 0.3192], ["Si", 0.7279, 0.8505, 0.1398], ["O", 0.6724, 0.7947, 0.4299], ["Hf", 0.2085, 0.5104, 0.8857], ["O", 0.8234, 0.0576, 0.4309], ["Hf", 0.3386, 0.3401, 0.6444], ["O", 0.7614, 0.6637, 0.6638], ["O", 0.936, 0.1865, 0.6036], ["O", 0.4571, 0.6235, 0.4353], ["Hf", 0.932, 0.8591, 0.7172], ["O", 0.0753, 0.9237, 0.6703], ["O", 0.5144, 0.4226, 0.5971], ["Hf", 0.1111, 0.1857, 0.5621], ["O", 0.049, 0.8209, 0.3648], ["O", 0.7132, 0.1584, 0.5964], ["O", 0.8253, 0.8868, 0.2417], ["O", 0.8498, 0.5308, 0.9286], ["O", 0.0121, 0.7127, 0.5825], ["O", 0.6856, 0.9676, 0.0638], ["Si", 0.3328, 0.6795, 0.3531], ["O", 0.8091, 0.2972, 0.4353], ["O", 0.8322, 0.8687, 0.5712], ["O", 0.709, 0.3132, 0.096], ["Hf", 0.4713, 0.1569, 0.3134], ["Hf", 0.8782, 0.5299, 0.7518], ["Hf", 0.6349, 0.2906, 0.6959], ["O", 0.8964, 0.3355, 0.8055], ["O", 0.6886, 0.5713, 0.4653], ["O", 0.7083, 0.4577, 0.711], ["O", 0.8329, 0.4282, 0.2656], ["O", 0.4774, 0.6745, 0.6939], ["O", 0.6244, 0.1592, 0.2246], ["Si", 0.159, 0.8069, 0.9918]]}, "run_times": ["r²SCAN and HSE06 on the channel's crystal in our DFT code (8 atoms): 46 s on 16 vCPUs (Intel Xeon).", "melt, quench and vibrations of the glass with PET-MAD, 6 runs (105 atoms): 2,193 to 2,435 s each on 4 vCPUs (AMD EPYC).", "r²SCAN relaxation of the glass in our DFT code, 6 runs (105 atoms): 224 to 977 s each on 16 vCPUs (AMD EPYC, Intel Xeon).", "levels of the glass in our DFT code, once with HSE06 and twice with dielectric-dependent PBE0, 6 runs (105 atoms): 405 to 776 s each on 16 vCPUs (AMD EPYC, Intel Xeon).", "melt and quench of the insulator on the channel with PET-MAD, 10 runs (235 atoms): 507 to 1,144 s each on 16 vCPUs (AMD EPYC, Intel Xeon).", "r²SCAN relaxation of the stack in our DFT code, 10 runs (235 atoms): 318 to 927 s each on 16 vCPUs (AMD EPYC, Intel Xeon)."]}